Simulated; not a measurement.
{"material": "amorphous As₃₉Se₅₂Te₉", "nominal_atomic_percent": {"As": 39.0, "Se": 52.0, "Te": 9.0}, "how_its_cells_were_made": "A learned potential (a NEP) cooled 6 melts of about 100 atoms (starting temperature 1200 K) at 0.7 K/ps, under 0.3 GPa, and another, PET-MAD, annealed them. VASP, in r²SCAN+rVV10 without spin, then relaxed each glass's atoms and volume at 0 K. The melts were cooled under a load, which was chosen to bring six trial glasses near their measured densities. So fast a quench leaves more disorder than a real glass has, and the composition may really crystallise or unmix.", "cell": "Number 4 of 6. One cell's values scatter about the glass's.", "atoms_in_the_cell": {"As": 40, "Se": 53, "Te": 9}, "structure": {"method": "A learned potential's quench, last relaxed in r²SCAN+rVV10 by our DFT code.", "cubic_cell_side_angstrom": 14.428, "positions_angstrom": {"As": [[9.06, 6.88, 1.51], [14.23, 2.06, 1.35], [10.83, 1.28, 7.53], [9.96, 3.0, 11.26], [10.0, 10.45, 7.11], [9.42, 2.21, 0.44], [3.88, 1.1, 10.01], [12.65, 13.79, 12.69], [11.55, 4.59, 0.84], [5.26, 11.51, 12.78], [8.76, 9.18, 4.27], [5.26, 3.57, 12.14], [0.1, 8.64, 3.56], [14.34, 1.91, 9.64], [3.81, 5.93, 14.42], [1.34, 11.25, 5.75], [6.58, 4.5, 1.47], [9.27, 4.47, 8.02], [7.46, 12.79, 10.48], [2.85, 4.72, 9.91], [0.06, 5.04, 13.65], [4.12, 13.95, 6.75], [2.12, 13.87, 3.13], [1.37, 8.36, 8.47], [12.04, 0.98, 9.74], [2.46, 2.83, 6.9], [2.59, 6.9, 11.17], [7.14, 2.3, 4.06], [12.32, 10.25, 12.07], [6.48, 9.39, 7.44], [11.64, 6.06, 4.06], [5.34, 4.87, 4.97], [3.06, 9.91, 0.82], [13.95, 5.16, 7.96], [10.19, 0.78, 3.72], [12.94, 8.09, 6.68], [12.41, 11.2, 0.89], [8.84, 6.5, 11.13], [6.04, 12.64, 1.8], [9.81, 12.79, 7.98]], "Se": [[1.62, 6.17, 7.42], [4.68, 14.41, 0.82], [14.17, 4.25, 10.24], [9.67, 0.04, 1.44], [14.04, 6.36, 4.27], [2.79, 3.43, 11.99], [5.72, 1.25, 11.5], [1.19, 4.03, 1.11], [4.43, 13.29, 9.12], [3.53, 8.41, 9.54], [10.89, 6.95, 6.19], [7.12, 11.77, 14.26], [12.88, 9.79, 4.95], [11.03, 7.89, 2.58], [7.01, 2.43, 0.36], [6.59, 3.2, 6.23], [7.31, 8.12, 2.63], [12.41, 3.07, 2.56], [4.59, 10.85, 2.47], [6.88, 7.05, 7.2], [4.69, 6.25, 6.8], [12.59, 3.53, 13.35], [8.4, 4.48, 12.42], [10.53, 7.44, 12.58], [10.83, 11.54, 13.51], [11.25, 3.56, 6.9], [0.45, 12.22, 3.7], [8.6, 9.25, 8.62], [1.92, 0.43, 6.7], [8.53, 2.55, 9.32], [0.04, 3.17, 6.7], [0.32, 7.65, 10.54], [6.99, 10.46, 5.34], [13.73, 12.13, 11.26], [4.21, 3.91, 1.26], [13.09, 6.47, 0.57], [3.71, 11.81, 5.76], [9.88, 12.47, 10.37], [9.49, 1.06, 12.64], [4.4, 9.3, 13.32], [5.3, 4.91, 10.13], [2.05, 9.04, 5.0], [7.36, 12.87, 8.09], [8.18, 0.26, 4.9], [9.09, 8.47, 14.12], [9.15, 3.37, 3.37], [6.2, 6.3, 14.23], [0.61, 1.34, 3.48], [12.62, 0.24, 6.22], [6.68, 10.55, 11.09], [10.59, 5.7, 9.68], [13.54, 13.36, 0.5], [13.75, 9.71, 13.93]], "Te": [[10.95, 12.66, 4.43], [0.33, 1.13, 12.22], [3.11, 3.55, 4.45], [3.15, 7.52, 2.03], [2.29, 13.6, 0.52], [12.05, 9.69, 8.55], [2.2, 13.77, 10.95], [9.32, 11.2, 2.68], [12.98, 13.27, 8.49]]}}, "density": {"method": "The volume that VASP's r²SCAN+rVV10 gave after the learned potential's quench.", "known_error": "It was about 4% under the measured density in 32 chalcogenide glasses and films.", "g_per_cm3": 4.61}, "thermal_conductivity": {"method": "Calculated by the harmonic theory of Allen and Feldman, in r²SCAN+rVV10 without spin, by our plane-wave PAW DFT code. That relaxed the cell's atoms again at its volume, to 0.003 eV/Å, and found its force constants by perturbation theory, at 300 eV and Γ. They were interpolated to 4×4×4 wavevectors, with the long-ranged forces of the Born charges. A mode's diffusivity sums its couplings to the others by the heat flux, and we gave that sum's delta function a Gaussian's standard deviation of 0.37 meV, which is four spacings of the lower half of the modes. The modes have Bose–Einstein statistics, and the structure is frozen at every temperature. Anharmonicity, the long free paths of sound waves, any electrons' heat and a film's interfaces are left out.", "known_error": "It usually reads low, and it failed its check on changes. For about 35 chalcogenide glasses and films at room temperature, it gave a median of about 0.75 of the measured value, and 0.6 to 1.15 for eight in ten. Most bulk selenides read about 0.7, as did Ge₂Sb₂Te₅, the best-measured film, while one laboratory's films and two Te-rich glasses mostly read high. It followed the changes among bulk Ge–Ga–Se glasses, but among like tellurides it did worse than assuming none. Other temperatures are unchecked, and many such glasses soften or crystallise below 600 K.", "at_300_k_w_per_m_k": 0.132, "along_x_y_and_z_at_300_k_w_per_m_k": [0.125, 0.136, 0.134], "by_temperature_w_per_m_k": {"100 K": 0.119, "150 K": 0.126, "200 K": 0.129, "250 K": 0.131, "300 K": 0.132, "400 K": 0.133, "500 K": 0.133, "600 K": 0.133}}, "dielectric_response": {"method": "Perturbation theory in r²SCAN+rVV10 by our DFT code, on one shifted k-point, with the ions' part from the harmonic modes at Γ. One soft mode can dominate that part in a cell.", "known_error": "These weren't checked against measurements, and defect levels in a quenched cell's gap can inflate them. In 99 chalcogenide cells the electronic constant was a median 6% above that of a method in VASP, and the static one 9%. In this cell, the program warned that the k-points may be too few for this response.", "electronic_dielectric_constant": 9.58, "static_dielectric_constant": 15.6, "mean_born_charges_e": {"As": 1.67, "Se": -1.21, "Te": -0.32}}, "run_times": ["r²SCAN+rVV10 relaxation, perturbation theory with a field and Allen–Feldman sums in our DFT code (102 atoms): 1,172 s on 16 vCPUs (AMD EPYC)."]}